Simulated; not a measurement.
{"formula": "Ag3SbS4", "space_group": "I-42m", "property": "point defect", "of": {"defect": "S vacancy"}, "method": {"name": "HSE06 supercell at one k-point, with the atoms held where r²SCAN left them after a search in PBEsol, and corrected for its size", "program": "VASP 6.6.1, with our DFT code for the band gap and the permittivities, and pydefect 0.10.1 for the correction", "known_error": "Seven anion vacancies' levels were 0.5 eV from measured ones on average."}, "notes": ["The remaining notes are on the crystal's structure and ground state.", "r²SCAN puts Cu's and Ag's filled d levels too high, so such a compound's gap is typically 0.6 to 1.1 eV too narrow, and can close."], "caution": "Some of these results are doubtful; see the notes after them.", "values": {"host_band_gap_eV": 1.16, "stable_charges": [0], "further_charges_may_be_stable": true, "transition_levels": []}, "structure": {"cell": {"a": 5.813, "c": 11.484}, "sites": [["Ag", "2a", 0, 0, 0], ["Ag", "4d", 0, 0.5, 0.25], ["Sb", "2b", 0, 0, 0.5], ["S", "8i", 0.2356, 0.2356, 0.3796]], "relaxed_in": "r²SCAN", "starting_structure": "a calculated one from the Open Quantum Materials Database"}, "ground_state": {"method": "r²SCAN", "program": "our DFT code", "energy_above_hull_meV_per_atom": 14, "magnetic_order": "none"}, "notes_on_the_results": {"notes": ["Charges from +2 to 0 were calculated, in a supercell of 48 atoms whose images lie 10.8 Å apart. There, at one mean-value k-point, away from Γ, VASP relaxed six defect structures with PBEsol, and then, with r²SCAN, the best at each charge that the defect held. A relaxation stops, often at its first step in the second functional, once it is predicted to gain under 4 meV more in the first or 8 meV in the second, and that gain is counted. One that runs out of steps may have up to 50 meV left. The size correction (after Kumagai and Oba) uses a static permittivity taken as 10.1 to 10.8 by axis. In our DFT code's perturbation theory with r²SCAN a polar vibration is too near zero in frequency to fix the permittivity, and that vibration is taken as real and very soft. That functional gives this crystal a direct gap of only 0.50 eV, so the permittivity is a rough one, from a coarse k-mesh that avoids the points of high symmetry.", "VASP then ran HSE06 on one of the defect's structures and on the perfect cell, with the atoms held. Those are the states that were stable in r²SCAN or might become so, and the hybrid hasn't tested any other charge. The valence-band top is the perfect cell's highest level, moved by r²SCAN's step from its k-point to the true top, and the gap of 1.2 eV is HSE06's by our DFT code. These values leave out spin–orbit coupling, which narrows the ground state's gap by 0.04 eV.", "The defect is neutral at every Fermi level, with no level found in the gap. No positive state was found to be stable in the gap. No negative state was found to be stable in the gap.", "Counting from the valence-band top, the study from r²SCAN's energies, in the same gap, has no level in the gap.", "At a charge of 0, its nearest Sb (at first 2.38 Å away) moves about 0.35 Å inwards, and its 3 nearest Ag (at first 2.54 to 2.58 Å away) move about 0.8 Å outwards.", "No run was made at a negative charge, since the search stops where PBEsol shows no level of the defect's own for more electrons, so such a state isn't ruled out.", "Another form of this crystal is 5 meV per atom lower, so this one may be unstable to a distortion that this supercell can't hold."]}, "run_times": {"this_property": ["Our DFT code, HSE06 single point with band energies (8 atoms, 75 k-points, bands at 4 k-points): 71 s on 16 vCPUs (AMD EPYC).", "Our DFT code, r²SCAN single point with band energies (8 atoms, 5×5×5 k-mesh, bands at 4 k-points): 10 s on 4 vCPUs (AMD EPYC).", "Our DFT code, r²SCAN DFPT permittivity and Born charges with their ground state (8 atoms, 75 k-points): 9.6 min on 4 vCPUs (AMD EPYC).", "Our DFT code, r²SCAN DFPT Γ-point phonons with their ground state (8 atoms, 75 k-points): 8.2 min on 16 vCPUs (AMD EPYC).", "pydefect, finite-size charge corrections, 3 runs: 2 to 3 s each on 4 vCPUs (AMD EPYC), summing to 7 s.", "Its runs, timed or not, include those on the perfect crystal, and the semilocal search for the defect's structures."]}}